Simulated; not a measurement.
{"formula": "Tl3InNp2S6", "space_group": "C2/m", "property": "electric field gradients and quadrupole couplings", "method": {"name": "r²SCAN+rVV10", "program": "dft", "known_error": "These runs use the DFT code's usual PAW data, as the ground state did."}, "notes": ["The gradients are for atoms at rest. Vzz is the tensor's principal value of largest size. A coupling is the size of eQVzz/h, for the isotope's tabulated quadrupole moment Q (Stone, IAEA, INDC(NDS)-0833, 2021). A site's number counts its element's sites in the structure's order.", "Spin–orbit coupling is left out, which can move the gradients at and beside Tl, In and Np. In our tests it moved some heavy elements' by next to nothing, and Bi's in Bi₂Se₃ by over half.", "We haven't compared a gradient at Tl1 and Tl2 with measurement, so the known error doesn't cover it.", "The gradients are those of the magnetic state, whose order, uneven filling of the orbitals or slight distortion can give a site a gradient or an asymmetry that the structure's symmetry forbids. Where it makes a site's atoms differ, the largest is given. An NQR line leaves out the hyperfine field of that order, which would split it.", "The remaining notes are on the crystal's structure and ground state.", "A partly filled 5f shell has several states in r²SCAN, and a calculation can end in one that is up to 0.1 eV per atom above the lowest, with another gap and another ranking of the magnetic orders.", "The ground state's moments on neptunium are the spins alone, without the orbital moments that spin–orbit coupling brings. The real moments on neptunium, and their order, may be quite different, or they may vanish.", "r²SCAN puts the filled 5f levels of neptunium too high and the empty ones too low, which can close a gap, and then makes its magnetic order unreliable.", "r²SCAN+rVV10 can give a metal moments that are too large, or that the real one lacks, and can choose the wrong order."], "caution": "The crystal's structure or ground state is in some doubt; see the notes after the results.", "structure": {"cell": {"a": 7.017, "b": 12.13, "c": 7.758, "beta": 107.63}, "sites": [["Tl", "2a", 0, 0, 0], ["Tl", "4g", 0, 0.3295, 0], ["In", "2d", 0, 0.5, 0.5], ["Np", "4h", 0, 0.1659, 0.5], ["S", "4i", 0.2481, 0, 0.7049], ["S", "8j", 0.2751, 0.159, 0.3027]], "relaxed_in": "r²SCAN+rVV10", "starting_structure": "a calculated one from the Alexandria database"}, "values": {"sites": {"Tl1": {"Vzz_1e21_V_per_m2": -8.12, "asymmetry": 0.32}, "Tl2": {"Vzz_1e21_V_per_m2": -7.44, "asymmetry": 0.03}, "In": {"Vzz_1e21_V_per_m2": 2.61, "asymmetry": 0.11, "Vzz_axis": "towards a neighbouring S", "isotope": "115In", "quadrupole_coupling_size_MHz": 48.7, "highest_NQR_line_MHz": 8.11}, "Np": {"Vzz_1e21_V_per_m2": null}, "S1": {"Vzz_1e21_V_per_m2": 5.21, "asymmetry": 0.34, "isotope": "33S", "quadrupole_coupling_size_MHz": 8.74, "highest_NQR_line_MHz": 4.45}, "S2": {"Vzz_1e21_V_per_m2": 5.68, "asymmetry": 0.29, "isotope": "33S", "quadrupole_coupling_size_MHz": 9.53, "highest_NQR_line_MHz": 4.83}}}, "ground_state": {"method": "r²SCAN+rVV10", "program": "dft", "energy_above_hull_meV_per_atom": 45, "magnetic_order": "ferromagnetic", "kind_of_order_is_decided_in_this_method": false}, "notes_on_the_results": {"notes": ["In 10²¹ V/m², Vzz comes out as +20.1 (asymmetry 0.07) at Np. That isn't given as a value, since the f shell may be partly filled, and this calculation can't be relied on for which of its orbitals are filled.", "By Löwdin's projections in the DFT code, In's p orbital along the axis of Vzz holds 0.50 electrons, and the two across it 0.51 each on average. These counts move charge from anions to cations, so they compare only between sites with like neighbours, and to about 0.03 electron. In our tests an imbalance of under 0.2 electron followed the gradient poorly.", "At Tl1, Tl2, S1 and S2, a coarser mesh of k-points may change the gradient by up to a quarter, or by 0.04 × 10²¹ V/m² where it is small.", "The remaining notes are on the crystal's structure and ground state.", "The magnetic order is undecided, since the lowest states are too close to rank with confidence.", "The gap depends on the order: in r²SCAN+rVV10 and on the same k-points, another state, with opposed spins and no net moment, has a gap that is 0.07 eV wider.", "The ground state's bands, in r²SCAN+rVV10, touch or overlap only slightly, and that functional can close a real gap."]}, "run_times": {"this_property": ["r²SCAN+rVV10 single point with electric field gradients (12 atoms, 648 k-points, spin-polarised): 2.5 min on 16 vCPUs (Intel Xeon).", "r²SCAN+rVV10 single point with electric field gradients on a coarser k-mesh as a check (12 atoms, 294 k-points, spin-polarised): 3.3 min on 16 vCPUs (Intel Xeon).", "r²SCAN+rVV10 single point (12 atoms, 294 k-points, spin-polarised): 2.3 min on 16 vCPUs (Intel Xeon).", "Together these used 2.2 vCPU-hours."]}}